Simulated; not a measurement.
{"series": "Responses to fields and strains: GaN with n B on cation sites, in a cell of 48 formula units, stress-free", "what_changes": "the number n", "about": "These values are gathered from the members' own records, and the series may have further members that aren't given here. A pair of members is compared in the methods that have both. The methods disagree on it if two put it in opposite orders, each by more than any stated margin, and it's otherwise too close to tell if one is within that margin. Signs are counted likewise. A percentage is null where the mean size is within the margin. Agreement between methods doesn't show that they're right.", "quantities": [{"quantity": "the wurtzite phase's static permittivity along c", "methods_and_checks": ["DFT, for one domain at 0 K, from structures that the learned potential PET-MAD proposed. Each functional has its own relaxations. Against measurements, the static permittivity of stress-free cells in r²SCAN+rVV10 had errors of +0 to +1% (2 values) in GaN."], "members": [{"member": "n = 0 (Ga48N48)", "r²SCAN+rVV10": 10.54, "r²SCAN": 10.63, "PBEsol": 11.19, "LDA": 10.7, "HSE06": 10.28}, {"member": "n = 1 (Ga47BN48)", "r²SCAN+rVV10": 10.59, "r²SCAN": 10.68, "PBEsol": 11.22, "LDA": 10.73, "HSE06": 10.32}, {"member": "n = 2 (Ga46B2N48)", "r²SCAN+rVV10": 10.64, "r²SCAN": 10.73, "PBEsol": 11.25, "LDA": 10.76, "HSE06": 10.36}, {"member": "n = 3 (Ga45B3N48)", "r²SCAN+rVV10": 10.73, "r²SCAN": 10.83, "PBEsol": 11.31, "LDA": 10.82, "HSE06": 10.43}, {"member": "n = 4 (Ga44B4N48)", "r²SCAN+rVV10": 10.92, "r²SCAN": 11.04, "PBEsol": 11.44, "LDA": 10.93, "HSE06": 10.59}, {"member": "n = 6 (Ga42B6N48)", "r²SCAN+rVV10": 11.44, "r²SCAN": 11.85, "PBEsol": 11.71, "LDA": 11.13, "HSE06": 10.96}, {"member": "n = 8 (Ga40B8N48)", "r²SCAN+rVV10": 11.84, "r²SCAN": 11.77, "PBEsol": 12.87, "LDA": 13.41, "HSE06": 11.25}, {"member": "n = 10 (Ga38B10N48)", "r²SCAN+rVV10": 11.83, "r²SCAN": 11.78, "PBEsol": 12.85, "LDA": 13.3, "HSE06": 11.31}, {"member": "n = 12 (Ga36B12N48)", "r²SCAN+rVV10": 12.12, "r²SCAN": 12.25, "PBEsol": 12.6, "LDA": 12.17, "HSE06": 11.63}], "agreement": {"margin": 0.05, "all methods": {"on_each_member's_sign": {"agree": 9, "disagree": 0}, "on_each_pair's_order": {"agree": 29, "disagree": 5, "too_close_to_tell": 2}}, "r²SCAN against r²SCAN+rVV10": {"on_each_member's_sign": {"agree": 9, "disagree": 0}, "on_each_pair's_order": {"agree": 31, "disagree": 2, "too_close_to_tell": 3}, "mean_difference": 0.101, "mean_absolute_difference_as_percent_of_the_mean_size": 1.1, "mean_absolute_difference_in_changes_between_members_as_percent_of_their_mean_size": 19.2}, "PBEsol against r²SCAN+rVV10": {"on_each_member's_sign": {"agree": 9, "disagree": 0}, "on_each_pair's_order": {"agree": 31, "disagree": 2, "too_close_to_tell": 3}, "mean_difference": 0.643, "mean_absolute_difference_as_percent_of_the_mean_size": 5.8, "mean_absolute_difference_in_changes_between_members_as_percent_of_their_mean_size": 37.8}, "LDA against r²SCAN+rVV10": {"on_each_member's_sign": {"agree": 9, "disagree": 0}, "on_each_pair's_order": {"agree": 31, "disagree": 2, "too_close_to_tell": 3}, "mean_difference": 0.367, "mean_absolute_difference_as_percent_of_the_mean_size": 3.9, "mean_absolute_difference_in_changes_between_members_as_percent_of_their_mean_size": 92.5}, "HSE06 against r²SCAN+rVV10": {"on_each_member's_sign": {"agree": 9, "disagree": 0}, "on_each_pair's_order": {"agree": 33, "disagree": 0, "too_close_to_tell": 3}, "mean_difference": -0.391, "mean_absolute_difference_as_percent_of_the_mean_size": 3.5, "mean_absolute_difference_in_changes_between_members_as_percent_of_their_mean_size": 20.3}}}, {"quantity": "the wurtzite phase's e33, in C/m²", "methods_and_checks": ["DFT, for one domain at 0 K, from structures that the learned potential PET-MAD proposed. Each functional has its own relaxations. This quantity wasn't checked against measurements in GaN."], "members": [{"member": "n = 0 (Ga48N48)", "r²SCAN+rVV10": 0.79, "r²SCAN": 0.73, "PBEsol": 0.75, "LDA": 0.81, "HSE06": 0.77}, {"member": "n = 1 (Ga47BN48)", "r²SCAN+rVV10": 0.76, "r²SCAN": 0.7, "PBEsol": 0.73, "LDA": 0.79, "HSE06": 0.75}, {"member": "n = 2 (Ga46B2N48)", "r²SCAN+rVV10": 0.74, "r²SCAN": 0.67, "PBEsol": 0.71, "LDA": 0.78, "HSE06": 0.73}, {"member": "n = 3 (Ga45B3N48)", "r²SCAN+rVV10": 0.69, "r²SCAN": 0.62, "PBEsol": 0.68, "LDA": 0.74, "HSE06": 0.69}, {"member": "n = 4 (Ga44B4N48)", "r²SCAN+rVV10": 0.6, "r²SCAN": 0.51, "PBEsol": 0.62, "LDA": 0.69, "HSE06": 0.61}, {"member": "n = 6 (Ga42B6N48)", "r²SCAN+rVV10": 0.28, "r²SCAN": 0.04, "PBEsol": 0.43, "LDA": 0.54, "HSE06": 0.38}, {"member": "n = 8 (Ga40B8N48)", "r²SCAN+rVV10": -0.02, "r²SCAN": 0.03, "PBEsol": -0.34, "LDA": -1.14, "HSE06": 0.17}, {"member": "n = 10 (Ga38B10N48)", "r²SCAN+rVV10": 0.08, "r²SCAN": 0.1, "PBEsol": -0.17, "LDA": -0.73, "HSE06": 0.21}, {"member": "n = 12 (Ga36B12N48)", "r²SCAN+rVV10": -0.01, "r²SCAN": -0.1, "PBEsol": 0.07, "LDA": 0.07, "HSE06": 0.14}], "agreement": {"margin": 0.015, "all methods": {"on_each_member's_sign": {"agree": 6, "disagree": 3}, "on_each_pair's_order": {"agree": 31, "disagree": 3, "too_close_to_tell": 2}}, "r²SCAN against r²SCAN+rVV10": {"on_each_member's_sign": {"agree": 7, "disagree": 1, "too_close_to_tell": 1}, "on_each_pair's_order": {"agree": 33, "disagree": 1, "too_close_to_tell": 2}, "mean_difference": -0.0678, "mean_absolute_difference_as_percent_of_the_mean_size": 18.9, "mean_absolute_difference_in_changes_between_members_as_percent_of_their_mean_size": 21.4}, "PBEsol against r²SCAN+rVV10": {"on_each_member's_sign": {"agree": 7, "disagree": 1, "too_close_to_tell": 1}, "on_each_pair's_order": {"agree": 34, "disagree": 1, "too_close_to_tell": 1}, "mean_difference": -0.0478, "mean_absolute_difference_as_percent_of_the_mean_size": 23.4, "mean_absolute_difference_in_changes_between_members_as_percent_of_their_mean_size": 41.3}, "LDA against r²SCAN+rVV10": {"on_each_member's_sign": {"agree": 7, "disagree": 1, "too_close_to_tell": 1}, "on_each_pair's_order": {"agree": 33, "disagree": 1, "too_close_to_tell": 2}, "mean_difference": -0.151, "mean_absolute_difference_as_percent_of_the_mean_size": 63.0, "mean_absolute_difference_in_changes_between_members_as_percent_of_their_mean_size": 114.8}, "HSE06 against r²SCAN+rVV10": {"on_each_member's_sign": {"agree": 7, "disagree": 1, "too_close_to_tell": 1}, "on_each_pair's_order": {"agree": 35, "disagree": 0, "too_close_to_tell": 1}, "mean_difference": 0.06, "mean_absolute_difference_as_percent_of_the_mean_size": 15.6, "mean_absolute_difference_in_changes_between_members_as_percent_of_their_mean_size": 23.4}}}, {"quantity": "the wurtzite phase's d33 with its plane clamped, in pm/V", "methods_and_checks": ["DFT, for one domain at 0 K, from structures that the learned potential PET-MAD proposed. Each functional has its own relaxations. This quantity wasn't checked against measurements in GaN."], "members": [{"member": "n = 0 (Ga48N48)", "r²SCAN+rVV10": 1.96, "r²SCAN": 1.82, "PBEsol": 1.96, "LDA": 1.98, "HSE06": 1.92}, {"member": "n = 1 (Ga47BN48)", "r²SCAN+rVV10": 1.87, "r²SCAN": 1.73, "PBEsol": 1.89, "LDA": 1.92, "HSE06": 1.85}, {"member": "n = 2 (Ga46B2N48)", "r²SCAN+rVV10": 1.78, "r²SCAN": 1.65, "PBEsol": 1.81, "LDA": 1.85, "HSE06": 1.77}, {"member": "n = 3 (Ga45B3N48)", "r²SCAN+rVV10": 1.65, "r²SCAN": 1.51, "PBEsol": 1.71, "LDA": 1.75, "HSE06": 1.66}, {"member": "n = 4 (Ga44B4N48)", "r²SCAN+rVV10": 1.43, "r²SCAN": 1.25, "PBEsol": 1.55, "LDA": 1.61, "HSE06": 1.47}, {"member": "n = 6 (Ga42B6N48)", "r²SCAN+rVV10": 0.69, "r²SCAN": 0.1, "PBEsol": 1.07, "LDA": 1.24, "HSE06": 0.9}, {"member": "n = 8 (Ga40B8N48)", "r²SCAN+rVV10": -0.06, "r²SCAN": 0.07, "PBEsol": -0.95, "LDA": -3.72, "HSE06": 0.41}, {"member": "n = 10 (Ga38B10N48)", "r²SCAN+rVV10": 0.19, "r²SCAN": 0.24, "PBEsol": -0.44, "LDA": -1.94, "HSE06": 0.51}, {"member": "n = 12 (Ga36B12N48)", "r²SCAN+rVV10": -0.02, "r²SCAN": -0.26, "PBEsol": 0.18, "LDA": 0.16, "HSE06": 0.34}], "agreement": {"margin": 0.05, "all methods": {"on_each_member's_sign": {"agree": 6, "disagree": 3}, "on_each_pair's_order": {"agree": 32, "disagree": 3, "too_close_to_tell": 1}}, "r²SCAN against r²SCAN+rVV10": {"on_each_member's_sign": {"agree": 7, "disagree": 1, "too_close_to_tell": 1}, "on_each_pair's_order": {"agree": 33, "disagree": 1, "too_close_to_tell": 2}, "mean_difference": -0.153, "mean_absolute_difference_as_percent_of_the_mean_size": 18.0, "mean_absolute_difference_in_changes_between_members_as_percent_of_their_mean_size": 21.5}, "PBEsol against r²SCAN+rVV10": {"on_each_member's_sign": {"agree": 7, "disagree": 1, "too_close_to_tell": 1}, "on_each_pair's_order": {"agree": 34, "disagree": 1, "too_close_to_tell": 1}, "mean_difference": -0.0789, "mean_absolute_difference_as_percent_of_the_mean_size": 24.1, "mean_absolute_difference_in_changes_between_members_as_percent_of_their_mean_size": 43.9}, "LDA against r²SCAN+rVV10": {"on_each_member's_sign": {"agree": 7, "disagree": 1, "too_close_to_tell": 1}, "on_each_pair's_order": {"agree": 34, "disagree": 1, "too_close_to_tell": 1}, "mean_difference": -0.516, "mean_absolute_difference_as_percent_of_the_mean_size": 71.9, "mean_absolute_difference_in_changes_between_members_as_percent_of_their_mean_size": 134.9}, "HSE06 against r²SCAN+rVV10": {"on_each_member's_sign": {"agree": 7, "disagree": 1, "too_close_to_tell": 1}, "on_each_pair's_order": {"agree": 35, "disagree": 0, "too_close_to_tell": 1}, "mean_difference": 0.149, "mean_absolute_difference_as_percent_of_the_mean_size": 15.3, "mean_absolute_difference_in_changes_between_members_as_percent_of_their_mean_size": 22.6}}}, {"quantity": "the wurtzite phase's thickness coupling kt², in %", "methods_and_checks": ["DFT, for one domain at 0 K, from structures that the learned potential PET-MAD proposed. Each functional has its own relaxations. This quantity wasn't checked against measurements in GaN."], "members": [{"member": "n = 0 (Ga48N48)", "r²SCAN+rVV10": 1.6, "r²SCAN": 1.4, "PBEsol": 1.5, "LDA": 1.7, "HSE06": 1.6}, {"member": "n = 1 (Ga47BN48)", "r²SCAN+rVV10": 1.5, "r²SCAN": 1.3, "PBEsol": 1.4, "LDA": 1.6, "HSE06": 1.5}, {"member": "n = 2 (Ga46B2N48)", "r²SCAN+rVV10": 1.4, "r²SCAN": 1.2, "PBEsol": 1.3, "LDA": 1.5, "HSE06": 1.4}, {"member": "n = 3 (Ga45B3N48)", "r²SCAN+rVV10": 1.2, "r²SCAN": 1.0, "PBEsol": 1.1, "LDA": 1.3, "HSE06": 1.2}, {"member": "n = 4 (Ga44B4N48)", "r²SCAN+rVV10": 0.9, "r²SCAN": 0.7, "PBEsol": 0.9, "LDA": 1.1, "HSE06": 0.9}, {"member": "n = 6 (Ga42B6N48)", "r²SCAN+rVV10": 0.2, "r²SCAN": 0.0, "PBEsol": 0.4, "LDA": 0.7, "HSE06": 0.3}, {"member": "n = 8 (Ga40B8N48)", "r²SCAN+rVV10": 0.0, "r²SCAN": 0.0, "PBEsol": 0.3, "LDA": 3.5, "HSE06": 0.1}, {"member": "n = 10 (Ga38B10N48)", "r²SCAN+rVV10": 0.0, "r²SCAN": 0.0, "PBEsol": 0.1, "LDA": 1.2, "HSE06": 0.1}, {"member": "n = 12 (Ga36B12N48)", "r²SCAN+rVV10": 0.0, "r²SCAN": 0.0, "PBEsol": 0.0, "LDA": 0.0, "HSE06": 0.0}], "agreement": {"margin": 0.15, "all methods": {"on_each_member's_sign": {"agree": 5, "disagree": 0, "too_close_to_tell": 4}, "on_each_pair's_order": {"agree": 21, "disagree": 7, "too_close_to_tell": 8}}, "r²SCAN against r²SCAN+rVV10": {"on_each_member's_sign": {"agree": 5, "disagree": 0, "too_close_to_tell": 4}, "on_each_pair's_order": {"agree": 28, "disagree": 0, "too_close_to_tell": 8}, "mean_difference": -0.133, "mean_absolute_difference_as_percent_of_the_mean_size": 17.6, "mean_absolute_difference_in_changes_between_members_as_percent_of_their_mean_size": 12.2}, "PBEsol against r²SCAN+rVV10": {"on_each_member's_sign": {"agree": 6, "disagree": 0, "too_close_to_tell": 3}, "on_each_pair's_order": {"agree": 30, "disagree": 0, "too_close_to_tell": 6}, "mean_difference": 0.0222, "mean_absolute_difference_as_percent_of_the_mean_size": 14.7, "mean_absolute_difference_in_changes_between_members_as_percent_of_their_mean_size": 20.4}, "LDA against r²SCAN+rVV10": {"on_each_member's_sign": {"agree": 6, "disagree": 0, "too_close_to_tell": 3}, "on_each_pair's_order": {"agree": 22, "disagree": 7, "too_close_to_tell": 7}, "mean_difference": 0.644, "mean_absolute_difference_as_percent_of_the_mean_size": 85.3, "mean_absolute_difference_in_changes_between_members_as_percent_of_their_mean_size": 123.8}, "HSE06 against r²SCAN+rVV10": {"on_each_member's_sign": {"agree": 6, "disagree": 0, "too_close_to_tell": 3}, "on_each_pair's_order": {"agree": 31, "disagree": 0, "too_close_to_tell": 5}, "mean_difference": 0.0333, "mean_absolute_difference_as_percent_of_the_mean_size": 4.4, "mean_absolute_difference_in_changes_between_members_as_percent_of_their_mean_size": 6.1}}}, {"quantity": "the wurtzite phase's C33, in GPa", "methods_and_checks": ["DFT, for one domain at 0 K, from structures that the learned potential PET-MAD proposed. Each functional has its own relaxations. Against measurements, the stiffness of stress-free cells in r²SCAN+rVV10 had errors of −2 to +5% (5 values) in GaN."], "members": [{"member": "n = 0 (Ga48N48)", "r²SCAN+rVV10": 404.0, "r²SCAN": 399.0, "PBEsol": 382.0, "LDA": 409.0, "HSE06": 401.0}, {"member": "n = 1 (Ga47BN48)", "r²SCAN+rVV10": 409.0, "r²SCAN": 404.0, "PBEsol": 387.0, "LDA": 414.0, "HSE06": 406.0}, {"member": "n = 2 (Ga46B2N48)", "r²SCAN+rVV10": 414.0, "r²SCAN": 409.0, "PBEsol": 392.0, "LDA": 420.0, "HSE06": 412.0}, {"member": "n = 3 (Ga45B3N48)", "r²SCAN+rVV10": 418.0, "r²SCAN": 413.0, "PBEsol": 397.0, "LDA": 425.0, "HSE06": 416.0}, {"member": "n = 4 (Ga44B4N48)", "r²SCAN+rVV10": 417.0, "r²SCAN": 410.0, "PBEsol": 397.0, "LDA": 426.0, "HSE06": 416.0}, {"member": "n = 6 (Ga42B6N48)", "r²SCAN+rVV10": 414.0, "r²SCAN": 397.0, "PBEsol": 402.0, "LDA": 433.0, "HSE06": 417.0}, {"member": "n = 8 (Ga40B8N48)", "r²SCAN+rVV10": 396.0, "r²SCAN": 399.0, "PBEsol": 354.0, "LDA": 307.0, "HSE06": 408.0}, {"member": "n = 10 (Ga38B10N48)", "r²SCAN+rVV10": 416.0, "r²SCAN": 414.0, "PBEsol": 382.0, "LDA": 376.0, "HSE06": 422.0}, {"member": "n = 12 (Ga36B12N48)", "r²SCAN+rVV10": 419.0, "r²SCAN": 409.0, "PBEsol": 406.0, "LDA": 432.0, "HSE06": 425.0}], "agreement": {"margin": 1.5, "all methods": {"on_each_member's_sign": {"agree": 9, "disagree": 0}, "on_each_pair's_order": {"agree": 15, "disagree": 16, "too_close_to_tell": 5}}, "r²SCAN against r²SCAN+rVV10": {"on_each_member's_sign": {"agree": 9, "disagree": 0}, "on_each_pair's_order": {"agree": 23, "disagree": 4, "too_close_to_tell": 9}, "mean_difference": -5.89, "mean_absolute_difference_as_percent_of_the_mean_size": 1.6, "mean_absolute_difference_in_changes_between_members_as_percent_of_their_mean_size": 71.1}, "PBEsol against r²SCAN+rVV10": {"on_each_member's_sign": {"agree": 9, "disagree": 0}, "on_each_pair's_order": {"agree": 26, "disagree": 5, "too_close_to_tell": 5}, "mean_difference": -23.1, "mean_absolute_difference_as_percent_of_the_mean_size": 5.6, "mean_absolute_difference_in_changes_between_members_as_percent_of_their_mean_size": 123.7}, "LDA against r²SCAN+rVV10": {"on_each_member's_sign": {"agree": 9, "disagree": 0}, "on_each_pair's_order": {"agree": 25, "disagree": 6, "too_close_to_tell": 5}, "mean_difference": -7.22, "mean_absolute_difference_as_percent_of_the_mean_size": 5.2, "mean_absolute_difference_in_changes_between_members_as_percent_of_their_mean_size": 395.4}, "HSE06 against r²SCAN+rVV10": {"on_each_member's_sign": {"agree": 9, "disagree": 0}, "on_each_pair's_order": {"agree": 27, "disagree": 3, "too_close_to_tell": 6}, "mean_difference": 1.78, "mean_absolute_difference_as_percent_of_the_mean_size": 1.0, "mean_absolute_difference_in_changes_between_members_as_percent_of_their_mean_size": 71.1}}}]}